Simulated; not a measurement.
{"material": "amorphous B₅₈Si₄₂ oxynitride with 28% N", "family": "silicate glasses and oxynitrides", "design": {"base": "B", "second": "Si", "second_percent": 42, "third": null, "third_percent": 0, "fourth": null, "fourth_percent": 0, "nitrogen": 28}, "nominal_atomic_percent": {"B": 23.2, "N": 16.8, "O": 43.2, "Si": 16.8}, "method": "One cell of this glass, which learned potentials quenched from the melt and DFT then relaxed. One cell's values scatter about the glass's. Springs kept the hot anions from pairing. So fast a quench leaves more disorder than a real glass has, and the composition may really crystallise or unmix. VASP then calculated the cells in r²SCAN+rVV10 at one k-point, without spin. A cell counts as relaxed if no force is over 0.15 eV/Å. A learned potential proposes how the ions follow a strain or a field, and directions in which it slides are pinned. That can leave one cell's modulus a fifth too high. The moduli are Voigt's averages, an upper bound. Neighbours are counted within 1.32 times the cation's usual distance to its three nearest anions, and their means are over the cations. The mean bond length averages each kind of bond's median. The formation energy is from the elements' crystals and molecules, whose runs had their own cutoff and k-meshes, with no correction. The electrons' responses are plain r²SCAN's. The spectrum is of independent electrons on a finer mesh, with the empty bands raised by HSE06's shift. Tauc's line is fitted where α is 30,000 to 200,000 per cm, and no gap is given where it ends well below the cells' lowest transitions. The index is at 633 nm, from ε∞ in a finite field, with that spectrum's dispersion.", "check_against_measurements": {"summary": "Against measurements on dense films and bulk glasses of oxides and oxynitrides, this method's mean error, and its root-mean-square error in a change, were: density 1% low and 5% (45 cases); Young's modulus 18% low and 21% (29 cases); index 1% high and 3% (34 cases); dielectric constant κ 3% low and 37% (76 cases); Tauc gap 13% low and 23% (31 cases, and 1 with no value). Over amorphous materials of all sorts, they were 1% high and 2% for 50 bond lengths, and 1% high and 13% for 53 coordination numbers. No formation energy or thermal conductivity was compared.", "properties": {"density": {"bar": "met", "least_change_taken_as_resolved": "12%"}, "Young's modulus": {"bar": "missed, with an error in a change of 21% (23% among films), against a bar of 11% and 64% for predicting no change", "least_change_taken_as_resolved": "26%"}, "refractive index": {"bar": "missed, with an error in a change of 4.1% among films, against a bar of 3.5% and 19% for predicting no change", "least_change_taken_as_resolved": "7%"}, "dielectric constant κ": {"bar": "missed, with an error in a change of 37% (45% among films), against a bar of 15% and 90% for predicting no change", "least_change_taken_as_resolved": "57%"}, "Tauc gap": {"bar": "missed, with an error in a change of 23%, against a bar of 9% and 39% for predicting no change", "least_change_taken_as_resolved": "26%"}, "mean bond length": {"bar": "missed, with an error in a change of 2.7% among films, against a bar of 2% and 22% for predicting no change", "least_change_taken_as_resolved": "4%"}, "mean coordination number": {"bar": "missed, with an error in a change of 13% (15% among films), against a bar of 10% and 69% for predicting no change", "least_change_taken_as_resolved": "17%"}}}, "atoms_in_the_cell": {"B": 23, "N": 17, "O": 43, "Si": 17}, "density_g_per_cm3": 2.27, "youngs_modulus_gpa": 77.887, "mean_coordination": 3.4, "mean_bond_length_angstrom": 1.532, "formation_energy_ev_per_atom": -2.153, "static_dielectric_constant": 4.526, "refractive_index": 1.622, "tauc_gap_ev": 5.549, "bulk_modulus_gpa": 53.492, "shear_modulus_gpa": 30.973, "electronic_dielectric_constant": 2.586, "hse06_gap_between_levels_at_gamma_ev": 4.142, "failures": [], "structure_from_the_learned_potential": {"cubic_cell_side_angstrom": 10.659, "positions_angstrom": {"B": [[5.662, 2.52, 3.427], [8.428, 2.06, 6.476], [4.204, 6.252, 0.425], [6.476, 5.031, 3.195], [7.851, 8.971, 0.638], [3.967, 9.254, 2.07], [3.213, 5.182, 5.103], [0.365, 10.056, 3.69], [3.359, 2.903, 4.481], [10.062, 8.415, 10.481], [0.62, 2.614, 9.138], [0.239, 4.694, 7.958], [5.564, 0.288, 2.919], [4.301, 2.103, 8.666], [7.512, 3.485, 4.798], [9.401, 1.831, 10.653], [0.595, 3.457, 2.451], [10.177, 1.242, 2.276], [10.553, 8.158, 2.261], [4.998, 10.602, 9.436], [7.274, 0.466, 10.391], [9.424, 4.249, 6.199], [2.618, 4.728, 1.507]], "N": [[3.776, 6.469, 4.752], [6.536, 3.713, 3.728], [1.4, 4.389, 2.155], [1.059, 3.505, 8.043], [5.136, 2.748, 9.559], [5.332, 5.322, 0.105], [3.734, 7.136, 10.045], [10.045, 2.935, 9.966], [8.353, 4.555, 5.288], [8.704, 8.681, 10.118], [2.166, 9.339, 9.089], [2.345, 2.377, 5.366], [6.413, 0.3, 9.265], [3.935, 0.691, 8.854], [3.317, 6.035, 1.638], [10.374, 5.238, 6.688], [8.352, 5.465, 0.504]], "O": [[6.157, 1.53, 2.651], [8.113, 1.541, 10.357], [5.951, 10.306, 4.057], [0.27, 8.127, 7.044], [9.954, 6.914, 2.368], [4.674, 6.526, 7.372], [0.233, 7.742, 9.656], [4.58, 10.478, 2.108], [5.103, 8.613, 5.91], [9.442, 2.956, 6.691], [8.298, 0.996, 7.306], [8.75, 6.982, 7.839], [9.119, 7.168, 5.269], [3.643, 2.632, 7.547], [3.623, 10.598, 5.257], [10.035, 1.087, 0.951], [7.685, 4.465, 9.121], [10.421, 2.513, 2.835], [7.292, 10.195, 0.792], [3.439, 4.787, 8.979], [5.503, 5.806, 2.831], [0.454, 8.725, 3.37], [6.768, 7.057, 9.4], [4.397, 8.222, 2.857], [4.443, 2.213, 3.996], [4.768, 9.445, 10.097], [2.13, 6.841, 8.004], [2.69, 4.839, 6.308], [1.172, 10.618, 4.598], [10.066, 0.165, 3.077], [7.762, 5.864, 3.199], [3.184, 3.791, 0.671], [7.566, 2.262, 5.407], [3.384, 4.23, 4.14], [5.875, 0.312, 6.604], [10.352, 5.246, 9.096], [2.934, 9.078, 1.174], [7.454, 9.144, 7.676], [10.52, 8.807, 1.069], [6.47, 6.507, 5.397], [1.742, 0.391, 7.08], [1.266, 1.41, 9.365], [7.664, 7.965, 1.574]], "Si": [[8.495, 6.558, 1.782], [4.33, 4.009, 10.156], [5.138, 10.137, 5.444], [2.232, 0.667, 5.572], [7.905, 8.007, 8.732], [7.943, 6.15, 4.886], [3.557, 6.309, 8.537], [2.289, 0.335, 8.614], [6.892, 5.573, 10.089], [9.169, 4.456, 9.883], [3.306, 8.762, 10.279], [7.022, 0.061, 7.706], [2.374, 3.325, 6.887], [4.976, 7.035, 5.872], [9.886, 6.915, 6.706], [1.196, 8.085, 8.408], [4.096, 6.625, 3.037]]}}, "structure_relaxed_by_dft": {"cubic_cell_side_angstrom": 10.652, "positions_angstrom": {"B": [[5.669, 2.536, 3.4], [8.449, 2.044, 6.445], [4.186, 6.239, 0.445], [6.469, 5.032, 3.182], [7.83, 8.965, 0.645], [3.978, 9.256, 2.067], [3.21, 5.195, 5.111], [0.357, 10.049, 3.694], [3.356, 2.921, 4.465], [10.044, 8.414, 10.468], [0.626, 2.614, 9.136], [0.244, 4.699, 7.953], [5.592, 0.295, 2.9], [4.303, 2.084, 8.688], [7.529, 3.476, 4.771], [9.396, 1.826, 10.649], [0.573, 3.444, 2.456], [10.14, 1.227, 2.29], [10.557, 8.146, 2.257], [4.998, 10.565, 9.43], [7.254, 0.478, 10.398], [9.433, 4.246, 6.186], [2.588, 4.738, 1.522]], "N": [[3.773, 6.48, 4.759], [6.546, 3.718, 3.711], [1.369, 4.39, 2.163], [1.062, 3.51, 8.044], [5.115, 2.72, 9.594], [5.32, 5.31, 0.131], [3.71, 7.109, 10.059], [10.036, 2.926, 9.954], [8.35, 4.553, 5.287], [8.683, 8.676, 10.118], [2.172, 9.319, 9.075], [2.363, 2.378, 5.366], [6.405, 0.296, 9.262], [3.935, 0.667, 8.857], [3.291, 6.035, 1.662], [10.376, 5.24, 6.68], [8.337, 5.45, 0.51]], "O": [[6.183, 1.538, 2.64], [8.097, 1.553, 10.365], [5.974, 10.307, 4.045], [0.286, 8.123, 7.022], [9.956, 6.901, 2.366], [4.674, 6.545, 7.375], [0.216, 7.744, 9.631], [4.592, 10.481, 2.1], [5.109, 8.623, 5.898], [9.461, 2.945, 6.668], [8.301, 0.991, 7.292], [8.747, 6.997, 7.827], [9.11, 7.171, 5.255], [3.642, 2.611, 7.561], [3.634, 10.605, 5.215], [10.02, 1.078, 0.961], [7.662, 4.466, 9.109], [10.389, 2.5, 2.846], [7.271, 10.192, 0.805], [3.47, 4.771, 8.96], [5.507, 5.826, 2.828], [0.466, 8.723, 3.366], [6.756, 7.046, 9.397], [4.414, 8.219, 2.846], [4.436, 2.245, 3.946], [4.768, 9.407, 10.091], [2.119, 6.813, 8.013], [2.709, 4.837, 6.324], [1.173, 10.635, 4.581], [10.022, 0.148, 3.094], [7.763, 5.871, 3.201], [3.155, 3.811, 0.668], [7.605, 2.238, 5.358], [3.357, 4.252, 4.13], [5.865, 0.327, 6.599], [10.33, 5.242, 9.091], [2.931, 9.079, 1.181], [7.442, 9.147, 7.67], [10.518, 8.791, 1.064], [6.462, 6.504, 5.399], [1.758, 0.368, 7.067], [1.265, 1.401, 9.348], [7.659, 7.954, 1.584]], "Si": [[8.493, 6.548, 1.787], [4.327, 3.994, 10.168], [5.149, 10.145, 5.425], [2.241, 0.67, 5.559], [7.889, 8.006, 8.729], [7.935, 6.144, 4.891], [3.559, 6.298, 8.537], [2.289, 0.324, 8.608], [6.865, 5.561, 10.088], [9.147, 4.452, 9.874], [3.294, 8.74, 10.28], [7.014, 0.075, 7.701], [2.381, 3.322, 6.896], [4.975, 7.047, 5.873], [9.884, 6.917, 6.691], [1.197, 8.072, 8.398], [4.092, 6.625, 3.041]]}}, "run_times": ["melt and quench on the learned potential PET-MAD-S 1.6 (with VASP's single points, to correct its pressure), 6 runs (100 atoms): 7,195 to 9,076 s each on 4 vCPUs (AMD EPYC).", "r²SCAN+rVV10 relaxation in VASP, 6 runs (100 atoms): 307 to 617 s each on 16 vCPUs (AMD EPYC, Intel Xeon).", "r²SCAN response to a field in VASP, 4 runs (100 atoms): 978 to 1,528 s each on 16 vCPUs (AMD EPYC, Intel Xeon).", "r²SCAN+rVV10 force constants in VASP, 4 runs (100 atoms): 411 to 1,035 s each on 16 vCPUs (AMD EPYC, Intel Xeon).", "r²SCAN+rVV10 elastic constants in VASP, 6 runs (100 atoms): 543 to 1,218 s each on 16 vCPUs (AMD EPYC, Intel Xeon).", "HSE06 levels in VASP, 4 runs (100 atoms): 118 to 184 s each on 16 vCPUs (AMD EPYC).", "r²SCAN optical spectrum in VASP, 4 runs (100 atoms): 421 to 679 s each on 16 vCPUs (AMD EPYC, Intel Xeon).", "r²SCAN response to a field in VASP (again, by damped steps, as the Born charges had missed their sum rule) (100 atoms): 1,214 s on 16 vCPUs (Intel Xeon)."]}